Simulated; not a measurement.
{"formula": "C15H15O2RuS", "space_group": "P-1", "property": "Bader charges", "method": {"name": "r²SCAN+rVV10, with Bader's analysis of the density", "program": "our DFT code", "known_error": "In our tests on over 100 crystals, our DFT code's and VASP's mean charges of an element differed by 0.01 e in the median, and by about 0.3 e at most, in perchlorates, where our DFT code's match a calculation with all the electrons."}, "notes": ["Sites are numbered by element in the order of the structure's list, and are given only where an element's atoms differ by 0.05 e or more.", "A Bader charge is not an oxidation state: in a salt it's usually smaller, and in an alloy it also counts how the atoms share the space.", "Our own script averages the atoms' charges, and gives any maximum of the density on a bond between two like atoms of a non-metal or metalloid to those atoms.", "The remaining notes are on the crystal's structure and ground state.", "In a crystal of molecules, the gap in r²SCAN+rVV10 was typically 35 to 45% narrower than by G₀W₀ in our tests."], "structure": {"cell": {"a": 8.255, "b": 8.619, "c": 9.809, "alpha": 81.11, "beta": 74.81, "gamma": 83.4}, "sites": [["Ru", "2i", 0.0169, 0.095, 0.3724], ["H", "2i", 0.0685, 0.7402, 0.1008], ["H", "2i", 0.0598, 0.4552, 0.1378], ["H", "2i", 0.1021, 0.7182, 0.2729], ["H", "2i", 0.1035, 0.2855, 0.7478], ["H", "2i", 0.1423, 0.3797, -0.0264], ["H", "2i", 0.2075, 0.5601, 0.5973], ["H", "2i", 0.2564, 0.344, 0.1051], ["H", "2i", 0.3037, 0.9394, 0.9829], ["H", "2i", 0.3538, 0.9223, 0.1488], ["H", "2i", 0.3264, 0.1256, 0.5998], ["H", "2i", 0.3702, 0.1036, 0.0355], ["H", "2i", 0.3877, 0.0688, 0.7596], ["H", "2i", 0.4243, 0.9354, 0.6335], ["H", "2i", 0.3884, 0.5966, 0.193], ["H", "2i", 0.4614, 0.3495, 0.6159], ["C", "2i", 0.0145, 0.7702, 0.2088], ["C", "2i", 0.0116, 0.055, 0.7963], ["C", "2i", 0.0429, 0.2079, 0.1492], ["C", "2i", 0.1175, 0.0505, 0.1404], ["C", "2i", 0.114, 0.2526, 0.4242], ["C", "2i", 0.1299, 0.3547, 0.0885], ["C", "2i", 0.1356, 0.8007, 0.7848], ["C", "2i", 0.1689, 0.9181, 0.4459], ["C", "2i", 0.1676, 0.9642, 0.7509], ["C", "2i", 0.2619, 0.6677, 0.7629], ["C", "2i", 0.2959, 0.0018, 0.0737], ["C", "2i", 0.2843, 0.5565, 0.672], ["C", "2i", 0.3349, 0.0266, 0.6821], ["C", "2i", 0.4206, 0.4431, 0.6819], ["C", "2i", 0.5019, 0.4683, 0.7803], ["O", "2i", 0.1745, 0.3572, 0.4474], ["O", "2i", 0.3009, 0.8507, 0.4012], ["S", "2i", 0.4122, 0.6309, 0.861]], "relaxed_in": "r²SCAN+rVV10", "starting_structure": "a measured one from the Crystallography Open Database"}, "values": {"mean_charges_e": {"Ru": 0.78, "H": 0.05, "C": 0.05, "O": -1.21, "S": 0.2}, "charges_of_unlike_sites_e": {"H1": 0.03, "H2": 0.03, "H3": 0.04, "H4": 0.04, "H5": 0.04, "H6": 0.09, "H7": 0.03, "H8": 0.02, "H9": 0.06, "H10": 0.04, "H11": 0.03, "H12": 0.04, "H13": 0.05, "H14": 0.1, "H15": 0.1, "C1": -0.01, "C2": -0.11, "C3": -0.12, "C4": -0.1, "C5": 0.93, "C6": 0.0, "C7": -0.1, "C8": 0.79, "C9": -0.1, "C10": -0.21, "C11": -0.01, "C12": 0.0, "C13": 0.0, "C14": 0.0, "C15": -0.28}, "mean_basin_volumes_Å3": {"Ru": 14.6, "H": 6.6, "C": 9.9, "O": 19.6, "S": 26.2}}, "ground_state": {"method": "r²SCAN+rVV10", "program": "our DFT code", "energy_above_hull_meV_per_atom": 181, "magnetic_order": "none"}, "notes_on_the_results": {"notes": ["The remaining notes are on the crystal's structure and ground state.", "Its volume ends 6% smaller than in the measured structure from which it began. The calculation leaves out thermal and zero-point expansion."]}, "run_times": {"this_property": ["Our DFT code, r²SCAN+rVV10 single point with Bader charges (68 atoms, 72 k-points): 45 s on 16 vCPUs (AMD EPYC)."]}}